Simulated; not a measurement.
{"formula": "K2TlScF6", "space_group": "R-3", "property": "orbital make-up of the electronic states", "method": {"name": "r²SCAN, with Löwdin's projections of the states", "program": "our DFT code", "known_error": "In our tests on 61 crystals, our DFT code and VASP agreed within 0.05 eV on a centre and 1 point on a share nine times in ten, but another choice of orbitals often changes a share by 10 to 60% of itself, and typically moves a centre by 0.1 eV, or by 0.3 for an early metal's d and 0.7 for a metal's p."}, "notes": ["Our DFT code projects the states on free atoms' orbitals, made orthogonal by Löwdin's method, and our own script averages over energy, so counts and shares are approximate.", "A shell's centre is the mean energy of the middle 80% of its filled states, over all its element's atoms, and its marks are the means around their 10% and 90% points. Its count includes its share of the bonds, so a formally empty shell has one too.", "What a shell has below the lowest energy that is counted, as in the 2s bands of N, O and F, is left out, so its count can be short.", "Energies are from the valence-band top, and states are counted down to −12 eV, or −17 for K 3p and Tl 6s. A shell may have gaps between its marks, so its centre is a mean and needn't be a level. Weight in a distant band can pull a mark far out, and the centre too.", "The shares of the highest filled and the lowest empty state are means over any states that are degenerate with them. Those within 0.3 eV can differ, since a flatter band nearby can outweigh that state.", "The rest of the states lies in shells that aren't named, such as most elements' outer s, or in no orbital, as between the atoms. Most metals' empty p shells aren't projected on, so their neighbours' counts and shares take in part of that weight.", "The d shell of Sc is wide enough to take in part of the neighbours' states, so its weight in the filled states can be too high.", "These states are calculated without spin–orbit coupling, which would split Tl 6p.", "The remaining notes are on the crystal's structure and ground state.", "The gap of a halide in r²SCAN is typically 25 to 35% too narrow, by our tests.", "With spin–orbit coupling a gap in r²SCAN is usually too narrow, so it needn't be nearer the real one than the gap without."], "structure": {"cell": {"a": 6.513, "c": 15.04}, "sites": [["K", "6c", 0, 0, 0.2678], ["Tl", "3a", 0, 0, 0], ["Sc", "3b", 0, 0, 0.5], ["F", "18f", 0.0254, 0.263, 0.579]], "relaxed_in": "r²SCAN", "starting_structure": "a calculated one from the Alexandria database"}, "values": {"filled_shells": {"K 3p": {"electrons_per_atom": 6.0, "centre_eV": -10.98, "lower_mark_eV": -11.1, "upper_mark_eV": -10.9}, "Tl 6s": {"electrons_per_atom": 1.9, "centre_eV": -1.85, "lower_mark_eV": -4.2, "upper_mark_eV": -0.1}, "Tl 6p": {"electrons_per_atom": 0.4, "centre_eV": -2.86, "lower_mark_eV": -5.4, "upper_mark_eV": -2.0}, "Sc 3d": {"electrons_per_atom": 1.0, "centre_eV": -3.03, "lower_mark_eV": -3.5, "upper_mark_eV": -2.5}, "F 2p": {"electrons_per_atom": 5.7, "centre_eV": -2.39, "lower_mark_eV": -3.3, "upper_mark_eV": -1.7}}, "shares_within_0.3_eV_of_the_valence_band_top_percent": {"Tl 6s": 49, "F 2p": 44, "Sc 3d": 2, "the rest": 5}, "shares_within_0.3_eV_of_the_conduction_band_bottom_percent": {"Tl 6p": 71, "F 2p": 4, "Sc 3d": 4, "Tl 6s": 1, "the rest": 21}, "shares_of_the_highest_filled_state_percent": {"Tl 6s": 49, "F 2p": 48, "the rest": 3}, "shares_of_the_lowest_empty_state_percent": {"Tl 6p": 69, "Sc 3d": 3, "F 2p": 3, "the rest": 25}}, "ground_state": {"method": "r²SCAN", "program": "our DFT code", "energy_above_hull_meV_per_atom": 23, "magnetic_order": "none"}, "notes_on_the_results": {"notes": ["The highest energy at which K 3p holds most of the states is −10.93 eV, and the next band begins 2.15 eV above that."]}, "run_times": {"this_property": ["Our DFT code, r²SCAN single point with density of states (10 atoms, 5×5×5 k-mesh, 11×11×11 k-mesh for the density of states): 9 s on 16 vCPUs (AMD EPYC)."]}}